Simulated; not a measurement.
{"step": "H in the O vacancy → the vacancy + H on a nearby anion, in a cell of charge +1", "site": "a vacancy of O", "place": "0.4 Å into the amorphous Al₂O₃ from interface 2, amorphous In₃GaZn₂O₈ over amorphous Al₂O₃", "stack": "amorphous Al₂O₃ on amorphous In₃GaZn₂O₈", "series": ["the reactions of one O vacancy (at O214, a vacancy of O) in a stack of amorphous Al₂O₃ on amorphous In₃GaZn₂O₈, by the reagent", "the step H in the O vacancy → the vacancy + H on a nearby anion, in a cell of charge +1, at the O vacancy of amorphous Al₂O₃ in a stack of amorphous Al₂O₃ on amorphous In₃GaZn₂O₈, by its depth at interface 2, amorphous In₃GaZn₂O₈ over amorphous Al₂O₃", "H in the O vacancy → the vacancy + H on a nearby anion, in a cell of charge +1, at the vacancy that O214 leaves in a stack of amorphous Al₂O₃ on amorphous InGa₃Zn₂O₈, and in stacks made from the same glass, by the channel's share of In among In and Ga"], "model": "The clean cell has 270 atoms and is 11.0 × 11.0 Å in the plane. It repeats 15 Å of amorphous In₃GaZn₂O₈ and 12 Å of amorphous Al₂O₃, with no vacuum. The periodic stack has 15 Å of amorphous In₃GaZn₂O₈ and 12 Å of amorphous Al₂O₃, with two abrupt interfaces and no hydrogen. Both glasses were melted and quenched together, with walls to keep their cations from mixing, on the learned potential NEP89, and then annealed on the learned potential PET-MAD, while a restraint kept the layers from polarising along the normal. This one was chosen from 8 that r²SCAN relaxed, by their energies, gaps, built-in fields and odd coordinations. It was quenched as InGaZnO₄, and In then replaced half of the Ga, evenly in depth and on the sites with more neighbours. r²SCAN aged it by keeping whichever of 882 local disturbances lowered it, and relaxed its atoms and its period at a fixed area. The glass rearranged on that replacement, with atoms moving by up to 2.1 Å, so a site may have other neighbours than in the InGaZnO₄ stack. It is one model of many possible local structures.", "method": "Plane-wave PAW DFT in our DFT code, with waves that fade out about a cutoff of 510 eV and end at 561, the one k-point (¼, ¼, ¼) and 0.01 eV of Gaussian smearing. A model of springs sketched routes for this step, with its possible partners and the sides from which they meet. A learned potential followed those, and proposed 4 routes. The meta-GGA r²SCAN took a single point at each one's top, and relaxed the ends of each, with all atoms free in a fixed lattice. It ran a climbing-image nudged elastic band of five inner images on 2 of them, and the one with about the lowest top is given, with a preference for the named bonds and for low ends. The screened hybrid HSE06 then relaxed that route's ends and band again. The values in the double range-separated hybrid HISS are single points on HSE06's structures. A charge's periodic images are removed by this study's own solution of Komsa and Pasquarello's model for layered dielectrics. A band edge is the bulk's in the same functional, lined up by the potential in its layer. Every functional's start, top and end were solved with a search for lower electronic states. This is one step at one site of one model, and another mechanism can be lower. The energies have no vibrations, tunnelling or temperature.", "known_errors": "Against 10 measured activation energies of H₂'s reaction with dangling bonds and of the H's loss, with zero-point terms, HSE06 was 0.35 eV off on average (16% of their size). That missed our marks, but beat predicting no change between like cases. The others' mean misses were: HISS 0.36 eV (17%), r²SCAN 0.39 eV (18%). At the Si and Ge of a channel, its barriers counted from H₂ in the gas were on average 0.33 eV too low (21%), and its energies to free an H atom 0.48 eV too high (18%). Some of the measured barriers count from H₂ dissolved in the oxide, which could move that first error by 0.1 eV (6%) either way. Those are all in Si, SiGe, SiC or SiO₂, and no other material's, passivant's or step's energy was checked. In 162 cases drawn at random, a wider search from another seed found a top over 0.1 eV lower in r²SCAN for 11, by up to 1.05 eV (65% of its barrier). In 124 cases, VASP's r²SCAN barrier on the same structures differed by 0.01 eV on average (0.9%).", "notes": ["In r²SCAN another route's end, with the products placed otherwise, lies 0.61 eV under this one's, so the barrier from there is that much higher."], "conventions": "The reaction energy is the end's less the start's. Each is this route's own local minimum, with the reactants or the products side by side, and their lowest form can lie well under it. Atoms keep their numbers in the clean stack, but for added ones and the site's own H, which follow those, and z runs across the layers. Each near atom is given in one periodic image, so a bond may cross the cell's edge. An IAO charge is an atom's charge in our DFT code's intrinsic atomic orbitals. This thin cell's gap is wider than the bulk's, so it can hold a carrier on atoms that it would leave in a thick layer.", "bonds_in_HSE06": {"broken": ["In28–O94", "In28–H271", "Al177–H271"], "formed": ["In28–Al177", "O94–H271"]}, "barrier_eV": {"HSE06": 1.65, "HISS": 1.78, "r²SCAN": 1.69}, "reverse_barrier_eV": {"HSE06": 0.55, "HISS": 0.52, "r²SCAN": 0.49}, "reaction_energy_eV": {"HSE06": 1.1, "HISS": 1.26, "r²SCAN": 1.2}, "agreement_of_the_functionals": {"spread_of_the_barrier": "0.13 eV, or 8% of HSE06's barrier", "all_give_the_reaction_energy_one_sign": true}, "paths": {"HSE06": {"distance_along_it_angstrom": [0.0, 0.34, 0.9, 1.71, 2.53, 3.06, 3.63], "uncorrected_energy_eV": [0.0, 0.02, 0.11, 0.64, 1.64, 1.13, 1.08], "lengths_angstrom": {"In28–O94": [2.38, 2.48, 2.85, 3.25, 3.09, 3.09, 3.14], "In28–Al177": [3.37, 3.36, 3.37, 3.41, 3.31, 3.08, 2.99], "In28–H271": [1.92, 1.9, 1.87, 1.8, 1.89, 2.2, 2.26], "O94–H271": [2.54, 2.54, 2.56, 2.24, 1.38, 0.99, 0.98], "Al148–H271": [2.45, 2.46, 2.49, 2.39, 2.21, 2.21, 2.25], "Al177–H271": [1.68, 1.68, 1.72, 2.15, 2.85, 3.08, 3.18]}}, "r²SCAN": {"distance_along_it_angstrom": [0.0, 0.63, 1.27, 1.89, 2.61, 3.06, 3.59], "uncorrected_energy_eV": [0.0, 0.07, 0.24, 0.87, 1.68, 1.26, 1.18], "lengths_angstrom": {"In28–O94": [2.36, 2.62, 3.08, 3.26, 3.09, 3.07, 3.14], "In28–Al177": [3.37, 3.36, 3.36, 3.41, 3.29, 3.1, 2.99], "In28–H271": [1.92, 1.88, 1.87, 1.78, 1.89, 2.15, 2.24], "O94–H271": [2.56, 2.56, 2.56, 2.16, 1.39, 1.01, 0.99], "Al148–H271": [2.46, 2.45, 2.5, 2.35, 2.2, 2.19, 2.26], "Al177–H271": [1.67, 1.69, 1.75, 2.27, 2.86, 3.07, 3.23]}}}, "hydrogen's_vibrations_in_r²SCAN": {"moving_atoms_with_all_others_held": ["H271"], "harmonic_modes_per_cm": {"start": [739, 937, 1769], "top": ["1024i", 974, 1156], "end": [811, 965, 3105]}, "zero_point_energy_to_add_eV": {"barrier": {"H": -0.082, "D": -0.058}, "reverse_barrier": {"H": -0.171, "D": -0.121}, "reaction_energy": {"H": 0.089, "D": 0.063}}}, "rates": {"about": "Estimates as (kT/h) exp(−barrier/kT), with any zero-point term above, and with no entropy or tunnelling. They are for atoms that already lie as at that end, so the supply of a reactant isn't in them. A barrier under 0.15 eV has none, nor has a path with no top between its ends, or an end that is held or that lies over a dip. The isotope ratio is from the harmonic partition functions of the modes above. An error of 0.1 eV is a factor of 18 at 125 °C, and of 6 at 400 °C.", "forward at 125 °C": {"log10_per_second": {"HSE06": -6.9, "HISS": -8.6, "r²SCAN": -7.4}, "spread_in_decades": 1.7, "rate_over_that_with_D_for_every_moving_H": 2.1}, "forward at 400 °C": {"log10_per_second": {"HSE06": 1.4, "HISS": 0.4, "r²SCAN": 1.1}, "spread_in_decades": 1.0, "rate_over_that_with_D_for_every_moving_H": 1.7}, "reverse at 125 °C": {"log10_per_second": {"HSE06": 8.1, "HISS": 8.5, "r²SCAN": 8.9}, "spread_in_decades": 0.8, "rate_over_that_with_D_for_every_moving_H": 4.5}, "reverse at 400 °C": {"log10_per_second": {"HSE06": 10.3, "HISS": 10.5, "r²SCAN": 10.8}, "spread_in_decades": 0.5, "rate_over_that_with_D_for_every_moving_H": 2.5}}, "electrons_in_HSE06": {"gap of amorphous In₃GaZn₂O₈, eV": 2.26, "start": {"iao_charges": {"H271": -0.26, "Al177": 1.27, "Al148": 1.29, "In28": 1.18, "O94": -0.94}}, "top": {"iao_charges": {"H271": 0.1, "Al177": 1.28, "Al148": 1.3, "In28": 0.81, "O94": -0.93}, "localised orbitals over the valence edge of amorphous In₃GaZn₂O₈": [{"eV": 0.37, "spin": "both", "filling": 1.0, "largest_shares": {"H271": 0.23, "O94": 0.19, "In28": 0.14, "O76": 0.08}}, {"eV": 4.12, "spin": "both", "filling": 0.0, "largest_shares": {"Al177": 0.08, "In28": 0.05, "H271": 0.05, "O77": 0.03}}]}, "end": {"iao_charges": {"H271": 0.33, "Al177": 1.13, "Al148": 1.3, "In28": 0.71, "O94": -0.81}, "localised orbitals over the valence edge of amorphous In₃GaZn₂O₈": [{"eV": 0.58, "spin": "both", "filling": 1.0, "largest_shares": {"In28": 0.23, "Al177": 0.15, "H271": 0.12, "O114": 0.1}}]}}, "ends_in_HSE06": {"start": [{"atom": "H271", "bonds_angstrom": {"Al177": 1.675, "In28": 1.922}, "bond_angles_degrees": [138.7]}, {"atom": "Al177", "bonds_angstrom": {"H271": 1.675, "O222": 1.684, "O194": 1.754, "O267": 1.774}, "bond_angles_degrees": [98.9, 102.7, 104.1, 104.7, 116.2, 127.9]}, {"atom": "Al148", "bonds_angstrom": {"O209": 1.771, "O197": 1.773, "O80": 1.795, "O94": 1.886}, "bond_angles_degrees": [90.5, 92.4, 98.7, 100.5, 134.8, 150.4]}, {"atom": "In28", "bonds_angstrom": {"H271": 1.922, "O76": 2.052, "O114": 2.055, "O77": 2.086, "O94": 2.379}}, {"atom": "O94", "bonds_angstrom": {"Al148": 1.886, "Al155": 1.915, "Zn49": 2.062, "In28": 2.379}, "bond_angles_degrees": [89.8, 92.1, 106.1, 113.4, 122.4, 126.3]}], "end": [{"atom": "H271", "bonds_angstrom": {"O94": 0.982}}, {"atom": "Al177", "bonds_angstrom": {"O222": 1.711, "O194": 1.76, "O267": 1.794, "In28": 2.99}, "bond_angles_degrees": [87.0, 99.0, 103.8, 117.2, 119.3, 123.8]}, {"atom": "Al148", "bonds_angstrom": {"O209": 1.733, "O197": 1.76, "O80": 1.794, "O94": 1.939}, "bond_angles_degrees": [91.0, 92.6, 93.2, 103.7, 128.4, 155.2]}, {"atom": "In28", "bonds_angstrom": {"O76": 2.061, "O114": 2.08, "O77": 2.166, "Al177": 2.99}, "bond_angles_degrees": [81.3, 83.9, 95.6, 107.4, 123.7, 156.8]}, {"atom": "O94", "bonds_angstrom": {"H271": 0.982, "Al155": 1.936, "Al148": 1.939, "Zn49": 2.273}, "bond_angles_degrees": [87.5, 95.4, 98.5, 104.7, 128.4, 133.8]}]}, "near_atoms_in_HSE06_angstrom": {"start": {"H271": [-0.56, -1.38, -0.35], "O94": [0.89, 0.63, 0.16], "In28": [-1.08, -0.27, 1.13], "Al148": [1.81, -0.82, -0.61], "O99": [-0.67, 1.87, -1.63], "O80": [1.81, -1.74, 0.94], "Zn49": [1.87, 0.39, 1.97], "Al155": [1.02, 2.24, -0.86], "O197": [1.27, -0.63, -2.28], "Al177": [-1.21, -1.95, -1.79], "Al152": [0.02, 0.61, -2.77], "O267": [-1.47, -0.49, -2.76], "O114": [-2.92, 0.06, 0.25], "O77": [-1.6, 1.15, 2.57], "O76": [-0.96, -1.9, 2.36], "O63": [0.8, 0.04, 3.61], "O88": [1.4, 2.39, 2.57], "O222": [-0.23, -3.27, -2.14], "O124": [1.53, 1.98, -2.73], "O194": [-2.89, -2.32, -1.4], "O209": [3.52, -1.23, -0.86], "In26": [0.76, -3.5, 1.46], "O120": [2.85, 2.23, -0.63], "Zn46": [-3.54, 1.81, 0.83], "Al181": [-3.9, -1.22, -0.4], "O93": [-1.13, -4.19, 0.95], "In32": [4.05, -1.97, 1.08]}, "top, those over 0.1 Å from the start": {"H271": [0.0, 0.0, 0.0], "O94": [1.19, 0.69, -0.07], "In28": [-1.36, -0.46, 1.23], "Al148": [1.9, -0.88, -0.71], "Zn49": [1.8, 0.28, 1.9], "Al155": [1.11, 2.33, -0.95], "O114": [-3.18, 0.01, 0.39], "O77": [-1.73, 1.11, 2.61], "O76": [-1.25, -1.97, 2.58], "O222": [-0.09, -3.09, -2.05], "O124": [1.63, 2.04, -2.76], "O209": [3.56, -1.35, -0.91], "O120": [2.93, 2.54, -0.65], "Zn46": [-3.63, 1.8, 0.9], "Al181": [-4.0, -1.27, -0.4]}, "end, those over 0.1 Å from the start": {"H271": [0.25, 0.51, -0.03], "O94": [1.19, 0.8, -0.09], "In28": [-1.36, -0.59, 1.12], "Al148": [1.87, -0.91, -0.7], "O99": [-0.59, 1.93, -1.69], "O80": [1.73, -1.65, 0.93], "Zn49": [1.86, 0.2, 2.0], "Al155": [1.12, 2.48, -1.05], "O197": [1.34, -0.57, -2.35], "Al177": [-1.2, -1.86, -1.59], "O114": [-3.22, -0.02, 0.4], "O77": [-1.69, 0.99, 2.56], "O76": [-1.08, -2.08, 2.51], "O88": [1.35, 2.3, 2.49], "O222": [-0.09, -3.09, -2.0], "O124": [1.65, 2.12, -2.8], "O209": [3.52, -1.41, -0.9], "O120": [2.92, 2.56, -0.67], "Zn46": [-3.63, 1.77, 0.89], "Al181": [-4.03, -1.3, -0.41]}}, "other_routes_in_r²SCAN": ["Its top lies 0.05 eV over the given one's."], "run_times": ["r²SCAN relaxation in our DFT code (270 atoms): 64 s on 16 vCPUs (AMD EPYC).", "r²SCAN single point with a search for lower states in our DFT code, 4 runs (270 atoms): 129 to 258 s each on 16 vCPUs (AMD EPYC, Intel Xeon).", "sketches of the reaction's routes from a model of springs: 6 s on 2 vCPUs (AMD EPYC).", "searches for saddles and their ends with a learned potential, and not DFT (270 atoms): 76 s on one shared H100.", "r²SCAN single point in our DFT code, 4 runs (270 atoms): 53 to 74 s each on 16 vCPUs (AMD EPYC).", "r²SCAN relaxation of a reaction's end in our DFT code, 8 runs (270 atoms): 130 to 208 s each on 16 vCPUs (AMD EPYC, Intel Xeon).", "r²SCAN elastic band in our DFT code, 2 runs (270 atoms): 782 to 789 s each on 16 vCPUs (AMD EPYC).", "HSE06 relaxation in our DFT code (270 atoms): 32 s on one H200.", "HSE06 single point with a search for lower states in our DFT code (270 atoms): 598 s on 32 vCPUs (AMD EPYC).", "HSE06 relaxation of a reaction's end in our DFT code, 2 runs (270 atoms): 17 to 24 s each on one H200.", "HSE06 elastic band in our DFT code (270 atoms): 113 s on one H100.", "HSE06 single point with a search for lower states in our DFT code, 3 runs (270 atoms): 38 to 44 s each on one H200.", "HISS single point with a search for lower states in our DFT code (270 atoms): 68 s on one H100.", "HISS single point with a search for lower states in our DFT code (270 atoms): 909 s on 32 vCPUs (Intel Xeon).", "HISS single point with a search for lower states in our DFT code, 2 runs (270 atoms): 60 to 61 s each on one H200.", "r²SCAN displacements of hydrogen in our DFT code, 3 runs (270 atoms): 195 to 279 s each on 16 vCPUs (AMD EPYC, Intel Xeon)."]}